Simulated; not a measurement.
{"material": "amorphous SiO₂/largely crystalline HfO₂ with an oxide layer of 50% Bi and 50% Sn, at 3.6×10¹⁴ cations/cm²", "family": "thinner and thicker dipole layers between amorphous silica and largely crystalline hafnia", "design": {"dopant": "Bi", "codopant": "Sn", "share": 50, "cations": 4}, "added_cations_1e14_per_cm2": {"Bi": 1.81, "Sn": 1.81}, "method": "Learned potentials made this structure. NEP89 quenched the two films, and PET-MAD relaxed them, and then, with every mass set to 25 u, melted the middle of the stack at 5000 K, held it at 3200 K for 4.5 ps, cooled it to 1400 K in 9 ps and then to 100 K, and relaxed it. r²SCAN at 500 eV (PAW, Γ point, dipole correction) then relaxed it for up to 12 steps, towards 0.12 eV/Å. Atoms tagged 0 stayed where the potentials put them, and those tagged 2 moved as one body. The undoped stacks' and crystalline oxides' values were calculated beforehand in the DFT code, with the same PAW files. A threshold shift is the vacuum step of a blank, which is the same stack with a layer of HfO₂, less this stack's. The blank's layer has as many cations as this one. What HSE06 adds to the blank is taken from a blank with eight. No cell was tested for whether bonds still join the silica to the hafnia.", "check_against_measurements": "At this dose the method failed its check. With La, Al and Y, mean shifts from the blank were 0.165 V off, where predicting no shift gives 0.166, though the three came out in the measured order. From the stack with no layer, which wasn't the check's zero, they were 0.05 V off. The measured values were interpolated or scaled from other doses, and the other elements and quantities are unchecked at this one. No measured shift was compared for Bi. No measured shift was compared for Sn.", "limits": "There is no silicon channel, gate metal or fixed charge, and the layer was put at the interface by hand. The potentials have no explicit long-range electrostatics. PET-MAD's energies favour large dipoles more than r²SCAN's do, so it probably exaggerates differences between layers. The slab's free faces can set its gap. The melt's height is fixed by an assumed volume for each oxide, which the added thickness mostly repeats.", "note": "This is one small glass. Its step scatters from glass to glass by 0.6 to 1.2 V, depending on the layer, so only the mean of many is a prediction. A state's shares are as the DFT code divides it among the atoms, and another division would give other shares.", "zero_of_the_shifts": "The blank only adds HfO₂ to HfO₂, which should shift nothing, yet its vacuum step lies 0.21 ± 0.05 V from that of the stack with no layer, for an unknown cause. So the zero of these shifts is unsure by about that much, and those from the blank were mostly more negative than the measured ones. This layer's mean shift is negative from the blank and positive from the stack with no layer, so the calculation doesn't show which way it moves a threshold.", "threshold_shift_of_all_cells_V": {"mean": -0.192, "standard_error": 0.061, "cells": 123, "mean_from_the_stack_with_no_layer": 0.01}, "r2SCAN": {"vacuum_step_hafnia_less_silica_eV": -1.198, "slab_gap_eV": 3.231, "highest_filled_state_shares": {"O": 0.82, "Si": 0.02, "Hf": 0.03, "Sn": 0.0, "Bi": 0.13}, "lowest_empty_state_shares": {"O": 0.54, "Si": 0.03, "Hf": 0.06, "Sn": 0.37, "Bi": 0.0}, "threshold_shift_V": 0.506, "largest_force_left_eV_per_angstrom": 0.09, "dopants": {"Bi": {"effective_coordination_number": 3.45, "oxygen_bond_angstrom": 2.178, "share_of_its_oxygens_on_Si": 0.5, "share_of_its_oxygens_on_Hf": 0.5}, "Sn": {"effective_coordination_number": 4.8, "oxygen_bond_angstrom": 2.017, "share_of_its_oxygens_on_Si": 0.1, "share_of_its_oxygens_on_Hf": 0.9}}, "Si_O_Si_bridges": 45, "oxygens_on_one_Si": 6, "O_O_bonds": 0}, "structure_from_the_learned_potentials": {"cell_angstrom": [10.5, 10.5, 28.0], "elements": "O Si O O Si O O O O O O O Si Si O O Si Si O O Si O O O O O O Si Si O Si Si O Si Si Si O Si O O O Si Si O O O O O Si Si O O Si Si O O O O O O Si O O O O Si O O O O Si O O O O Hf O O Hf O O O O O O O Hf O O O O O O Hf O O O O Hf O O O Hf Hf O O Hf Hf O O O O O O O O Hf O Hf O Hf Hf O Hf O Hf O Hf O Hf Hf O Hf O O Hf O Hf Hf O O Hf O Hf O O O Sn O O Sn O Bi Bi O", "tags": "11101010001001110000010010011111101100010101111100010010000101001011001012222211221111222121212211221211112221111112122212222121211121212221121111111111111", "positions_angstrom": [[3.121, 5.702, 10.477], [1.274, 7.328, 13.495], [1.444, 1.236, 13.391], [10.174, 3.996, 5.314], [7.159, 1.409, 11.776], [6.128, 1.006, 5.792], [7.674, 1.286, 10.169], [4.032, 7.667, 8.415], [0.287, 7.834, 7.63], [8.171, 8.088, 7.98], [5.157, 1.414, 9.876], [9.475, 1.37, 5.705], [5.433, 10.312, 6.686], [3.544, 4.359, 9.643], [9.898, 8.489, 9.951], [0.899, 9.86, 11.584], [9.619, 8.668, 8.38], [2.504, 10.096, 6.948], [2.319, 4.42, 5.692], [2.261, 8.677, 6.146], [0.765, 8.012, 6.086], [6.835, 7.145, 10.007], [1.303, 0.606, 6.575], [10.314, 9.224, 5.475], [7.043, 8.119, 12.485], [5.412, 8.695, 6.369], [7.575, 3.194, 5.616], [3.583, 5.946, 12.024], [4.626, 0.356, 10.965], [5.11, 4.141, 10.1], [6.351, 6.99, 11.544], [1.584, 0.762, 11.835], [10.325, 4.071, 9.854], [4.936, 7.294, 7.111], [5.699, 4.199, 11.627], [0.903, 3.309, 10.804], [6.409, 2.52, 7.918], [6.594, 1.3, 8.979], [6.242, 6.45, 7.558], [2.424, 3.344, 10.2], [8.523, 5.543, 8.538], [0.659, 8.415, 10.966], [10.264, 0.127, 6.359], [0.714, 1.692, 10.831], [0.71, 3.774, 12.338], [3.224, 0.833, 11.632], [6.731, 5.433, 11.889], [4.747, 7.093, 11.896], [9.132, 2.937, 6.022], [0.816, 5.0, 5.946], [6.099, 10.469, 8.169], [2.048, 7.993, 10.238], [6.217, 2.586, 6.293], [9.75, 4.507, 8.412], [2.436, 6.21, 13.11], [9.269, 3.171, 7.627], [0.504, 5.069, 7.544], [4.152, 6.164, 6.235], [0.719, 6.55, 5.382], [4.355, 9.371, 10.384], [3.755, 4.588, 6.465], [4.362, 4.564, 12.521], [2.544, 9.824, 8.54], [3.454, 4.271, 8.029], [0.32, 7.397, 12.165], [7.463, 6.754, 8.551], [6.426, 2.848, 12.033], [8.4, 1.283, 12.736], [3.888, 0.28, 6.545], [4.923, 3.544, 5.967], [3.259, 8.669, 9.42], [9.679, 10.195, 7.822], [4.073, 5.825, 16.961], [2.987, 2.383, 20.666], [0.261, 2.375, 20.861], [4.391, 7.625, 21.156], [3.019, 0.626, 22.617], [8.27, 0.627, 22.617], [7.834, 5.527, 15.273], [4.586, 2.44, 17.115], [0.255, 5.872, 20.865], [8.265, 4.126, 22.632], [3.536, 0.872, 15.233], [4.033, 9.436, 17.056], [9.312, 2.782, 16.753], [9.219, 5.685, 16.774], [9.638, 4.122, 21.156], [3.015, 4.124, 22.626], [0.58, 0.62, 22.676], [6.377, 4.304, 15.619], [2.978, 5.869, 20.669], [7.152, 0.961, 17.878], [8.228, 5.87, 20.671], [8.25, 5.724, 18.618], [8.237, 2.386, 20.671], [0.261, 9.37, 20.857], [7.07, 3.889, 18.518], [4.124, 7.561, 18.892], [1.728, 2.374, 22.248], [8.267, 7.623, 22.622], [4.332, 0.608, 19.006], [5.826, 7.63, 22.686], [5.22, 7.618, 17.046], [0.334, 4.076, 17.016], [1.804, 3.795, 18.345], [6.559, 6.217, 17.686], [4.391, 4.126, 21.156], [6.979, 2.378, 22.253], [5.507, 9.374, 20.864], [4.169, 4.192, 19.063], [9.407, 0.612, 19.062], [1.253, 3.26, 15.448], [1.51, 7.744, 18.639], [7.016, 7.352, 15.289], [4.585, 8.187, 14.995], [0.576, 7.623, 22.681], [2.994, 9.495, 15.157], [5.831, 0.626, 22.679], [9.643, 7.621, 21.153], [5.824, 4.126, 22.685], [8.293, 9.504, 18.408], [4.396, 0.628, 21.152], [3.015, 7.623, 22.623], [6.975, 5.875, 22.256], [5.512, 2.378, 20.863], [8.464, 2.346, 18.465], [5.504, 5.878, 20.87], [2.611, 9.462, 18.538], [2.985, 9.373, 20.668], [2.722, 5.911, 18.513], [0.259, 7.67, 16.818], [9.608, 4.177, 18.997], [1.727, 9.37, 22.248], [6.236, 10.458, 15.229], [8.237, 9.373, 20.669], [5.462, 4.307, 17.383], [0.573, 4.122, 22.682], [9.648, 0.622, 21.151], [6.977, 9.375, 22.25], [1.811, 0.752, 18.367], [2.121, 8.711, 13.605], [1.723, 5.87, 22.252], [6.429, 9.057, 17.771], [5.438, 0.487, 17.018], [5.912, 0.297, 12.027], [1.62, 9.112, 16.506], [9.112, 7.565, 18.973], [6.339, 8.834, 14.175], [0.435, 7.126, 14.849], [1.274, 5.868, 17.086], [3.081, 2.272, 18.598], [8.851, 4.651, 13.926], [2.846, 2.615, 14.249], [9.804, 2.777, 13.734], [9.296, 9.021, 16.838]]}, "structure_after_r2SCAN": {"cell_angstrom": [10.5, 10.5, 28.0], "elements": "O Si O O Si O O O O O O O Si Si O O Si Si O O Si O O O O O O Si Si O Si Si O Si Si Si O Si O O O Si Si O O O O O Si Si O O Si Si O O O O O O Si O O O O Si O O O O Si O O O O Hf O O Hf O O O O O O O Hf O O O O O O Hf O O O O Hf O O O Hf Hf O O Hf Hf O O O O O O O O Hf O Hf O Hf Hf O Hf O Hf O Hf O Hf Hf O Hf O O Hf O Hf Hf O O Hf O Hf O O O Sn O O Sn O Bi Bi O", "tags": "11101010001001110000010010011111101100010101111100010010000101001011001012222211221111222121212211221211112221111112122212222121211121212221121111111111111", "positions_angstrom": [[3.291, 5.726, 10.467], [1.401, 7.305, 13.519], [1.447, 1.227, 13.285], [10.174, 3.996, 5.314], [7.245, 1.368, 11.754], [6.128, 1.006, 5.792], [7.705, 1.281, 10.134], [4.032, 7.667, 8.415], [0.287, 7.834, 7.63], [8.171, 8.088, 7.98], [5.175, 1.382, 9.889], [9.475, 1.37, 5.705], [5.433, 10.312, 6.686], [3.62, 4.36, 9.635], [9.904, 8.453, 9.956], [0.966, 9.813, 11.543], [9.619, 8.668, 8.38], [2.504, 10.096, 6.948], [2.319, 4.42, 5.692], [2.261, 8.677, 6.146], [0.765, 8.012, 6.086], [6.842, 7.149, 9.982], [1.303, 0.606, 6.575], [10.314, 9.224, 5.475], [7.329, 7.994, 12.409], [5.412, 8.695, 6.369], [7.575, 3.194, 5.616], [3.732, 5.951, 12.024], [4.68, 0.3, 10.966], [5.184, 4.077, 10.063], [6.494, 6.916, 11.53], [1.62, 0.727, 11.752], [10.352, 4.048, 9.837], [4.936, 7.294, 7.111], [5.797, 4.146, 11.578], [0.956, 3.261, 10.738], [6.409, 2.52, 7.918], [6.594, 1.3, 8.979], [6.242, 6.45, 7.558], [2.488, 3.371, 10.195], [8.523, 5.543, 8.538], [0.676, 8.364, 10.962], [10.264, 0.127, 6.359], [0.805, 1.637, 10.687], [0.814, 3.671, 12.281], [3.282, 0.806, 11.637], [6.87, 5.348, 11.79], [4.92, 7.078, 11.949], [9.132, 2.937, 6.022], [0.816, 5.0, 5.946], [6.099, 10.469, 8.169], [2.042, 7.927, 10.198], [6.217, 2.586, 6.293], [9.75, 4.507, 8.412], [2.554, 6.205, 13.068], [9.269, 3.171, 7.627], [0.504, 5.069, 7.544], [4.152, 6.164, 6.235], [0.719, 6.55, 5.382], [4.345, 9.327, 10.396], [3.755, 4.588, 6.465], [4.496, 4.559, 12.499], [2.544, 9.824, 8.54], [3.454, 4.271, 8.029], [0.394, 7.4, 12.221], [7.463, 6.754, 8.551], [6.453, 2.773, 12.03], [8.517, 1.264, 12.672], [3.888, 0.28, 6.545], [4.923, 3.544, 5.967], [3.245, 8.651, 9.412], [9.679, 10.195, 7.822], [4.738, 5.706, 16.84], [3.735, 2.225, 20.553], [1.009, 2.217, 20.747], [5.139, 7.467, 21.043], [3.767, 0.468, 22.504], [9.019, 0.469, 22.504], [8.48, 5.651, 15.173], [5.271, 2.282, 16.972], [1.003, 5.714, 20.752], [9.013, 3.968, 22.518], [3.69, 0.773, 15.006], [4.638, 9.327, 16.911], [9.978, 2.633, 16.656], [9.835, 5.532, 16.713], [10.386, 3.964, 21.043], [3.763, 3.966, 22.513], [1.328, 0.462, 22.562], [7.12, 4.323, 15.528], [3.726, 5.711, 20.556], [7.882, 0.788, 17.774], [8.976, 5.711, 20.557], [8.864, 5.536, 18.524], [8.986, 2.227, 20.557], [1.01, 9.212, 20.744], [7.742, 3.731, 18.377], [4.78, 7.446, 18.769], [2.477, 2.216, 22.135], [9.016, 7.465, 22.508], [5.08, 0.479, 18.914], [6.574, 7.471, 22.573], [5.85, 7.512, 16.879], [0.972, 3.978, 16.9], [2.514, 3.628, 18.144], [7.191, 6.124, 17.629], [5.139, 3.968, 21.042], [7.728, 2.22, 22.14], [6.255, 9.216, 20.751], [4.869, 4.036, 18.941], [10.119, 0.462, 18.955], [1.673, 3.292, 15.208], [2.169, 7.53, 18.69], [7.42, 7.392, 15.253], [4.979, 8.106, 14.786], [1.324, 7.465, 22.568], [3.388, 9.374, 15.105], [6.579, 0.468, 22.565], [10.391, 7.463, 21.04], [6.572, 3.968, 22.572], [8.922, 9.4, 18.319], [5.145, 0.47, 21.039], [3.764, 7.464, 22.51], [7.723, 5.717, 22.143], [6.26, 2.22, 20.75], [9.172, 2.191, 18.365], [6.252, 5.719, 20.756], [3.282, 9.234, 18.465], [3.733, 9.215, 20.554], [3.397, 5.773, 18.403], [0.758, 7.502, 16.939], [10.296, 4.023, 18.895], [2.476, 9.212, 22.135], [6.698, 10.41, 15.134], [8.985, 9.215, 20.556], [6.136, 4.184, 17.232], [1.322, 3.963, 22.569], [10.396, 0.464, 21.038], [7.726, 9.216, 22.137], [2.559, 0.576, 18.32], [2.258, 8.676, 13.675], [2.472, 5.712, 22.139], [7.029, 8.941, 17.712], [6.118, 0.328, 17.024], [6.001, 0.22, 11.999], [2.178, 8.882, 16.579], [9.866, 7.391, 18.798], [6.697, 8.821, 14.047], [0.607, 7.013, 14.886], [1.928, 5.768, 16.986], [3.787, 2.123, 18.48], [9.266, 4.726, 13.741], [3.085, 2.46, 13.936], [9.986, 2.718, 13.728], [9.864, 8.934, 16.738]]}, "run_times": ["melt and quench of 2 cells with the learned potential PET-MAD, 64 runs (155 atoms): 1,879 to 5,284 s each on 4 vCPUs (AMD EPYC, Intel Xeon).", "r²SCAN relaxation, 128 runs (155 atoms): 81 to 1,087 s each on 16 vCPUs (AMD EPYC, Intel Xeon).", "HSE06 single point, 4 runs (155 atoms): 502 to 830 s each on 16 vCPUs (AMD EPYC, Intel Xeon)."]}